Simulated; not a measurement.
{"formula": "KPrF4", "space_group": "Pnma", "property": "lattice thermal conductivity", "of": {"temperature_K": 600}, "method": {"name": "the phonons' Boltzmann equation with three-phonon, four-phonon and isotope scattering, and wave-like tunnelling between branches, on forces from r²SCAN", "program": "Our DFT code, phono3py 4.13 and FourPhonon 1.3, with our own scripts for the force constants", "known_error": "In our test of r²SCAN near 300 K on 7 crystals with such strongly damped phonons, it was typically a factor of 1.4 from the measured value, and mostly too low."}, "notes": ["The conductivity is a mean over directions, for the perfect lattice as it is at 0 K, whether or not that survives to this temperature.", "The force constants were fitted to the forces in 58 randomly displaced supercells, with Born charges found by perturbation theory in our DFT code with r²SCAN.", "The strongest bonds set the cubic forces' share, which says little of a loosely held atom.", "The carriers' medians are weighted by the heat that each mode carries, and that of the free path needn't be the product of the other two. These medians follow whichever modes still carry the heat, so more scattering can raise them.", "The carriers' speed along a direction is only its part that way, and the figures that name no direction are of the mean.", "Branches are counted from the lowest at each wavevector.", "The phonons' mesh has 273 wavevectors, and a listed mode's share of the heat is that of all its equivalent wavevectors together. The modes nearest Γ also stand for the longer waves that the mesh misses, so their shares, and those of the lowest frequencies, depend on the mesh.", "Tunnelling between branches is in the conductivity, and is left out of the shares of the heat and of the medians.", "The 4f levels of Pr, which scatter phonons and hold heat in a real crystal, are left out.", "An element's sites are numbered in the order in which the structure lists them.", "Wavevectors q are in the reciprocal axes of the conventional cell.", "Our tests of these vibrations against measurement had no crystal with a partly filled 4f shell in the core.", "The remaining notes are on the crystal's structure and ground state.", "Pr is calculated as trivalent, with its 4f electrons held in the core, so their moment and levels are left out. Its PAW file is pslibrary's, regenerated with an added f projector that was set by agreement with VASP.", "Pr's filled 4f level can really lie above the anions' bands, and narrow the gap greatly.", "The gap in r²SCAN is usually too narrow, unless a real 4f level lies inside it."], "caution": "Some of these results are doubtful; see the notes after them.", "structure": {"cell": {"a": 6.257, "b": 3.78, "c": 15.594}, "sites": [["K", "4c", 0.2213, 0.25, 0.203], ["Pr", "4c", 0.2517, 0.25, 0.9386], ["F", "4c", 0.0053, 0.25, 0.0593], ["F", "4c", 0.0886, 0.25, 0.8045], ["F", "4c", 0.1014, 0.25, 0.3646], ["F", "4c", 0.1373, 0.25, 0.5365]], "relaxed_in": "r²SCAN", "starting_structure": "a measured one from the Crystallography Open Database"}, "values": {"conductivity_W_per_m_K": 1.5, "conductivity_by_axis_W_per_m_K": {"a": 1.4, "b": 2.0, "c": 0.97}, "isotopically_pure_conductivity_W_per_m_K": 1.5, "conductivity_in_100_nm_grains_W_per_m_K": 1.3, "conductivity_by_axis_within_one_100_nm_grain_W_per_m_K": {"a": 1.2, "b": 1.9, "c": 0.88}, "frequency_below_which_heat_is_carried_in_100_nm_grains_cm-1": {"50%": 60, "90%": 156}, "percent_of_heat_by_the_lowest_three_branches_in_100_nm_grains": 47, "lattice_thermal_diffusivity_mm2_per_s": 0.56, "isochoric_heat_capacity_MJ_per_m3_K": 2.62, "heat_carriers": {"median_free_path_nm": 5.7, "median_speed_km_per_s": 2.3, "median_lifetime_ps": 2.3, "percent_of_heat_capacity_that_carries_half_the_heat": 1.1}, "heat_carriers_along_the_best_direction": {"median_speed_km_per_s": 2.0, "median_lifetime_ps": 1.5, "percent_of_heat_capacity_that_carries_half_the_heat": 1.4}, "heat_carriers_along_the_worst_direction": {"median_speed_km_per_s": 1.8, "median_lifetime_ps": 5.1, "percent_of_heat_capacity_that_carries_half_the_heat": 0.17}, "frequency_below_which_heat_is_carried_cm-1": {"50%": 55, "90%": 144}, "percent_of_heat_by_frequency_cm-1": {"0 to 50": 46, "50 to 100": 31, "100 to 150": 14, "150 to 200": 3, "200 to 250": 2, "250 to 300": 2, "over 300": 3}, "percent_of_heat_by_branch": {"1": 18, "2": 18, "3": 16, "4": 8, "5": 10, "6": 4, "7 to 72": 26}, "modes_that_carry_the_most_heat": [{"branch": 3, "at": "q = (0, 1/13, 0)", "equivalent_wavevectors": 2, "frequency_cm-1": 36, "speed_km_per_s": 5.2, "lifetime_ps": 10, "percent_of_heat": 3.9}, {"branch": 3, "at": "q = (1/7, 0, 0)", "equivalent_wavevectors": 2, "frequency_cm-1": 36, "speed_km_per_s": 4.6, "lifetime_ps": 9.4, "percent_of_heat": 3.2}, {"branch": 2, "at": "q = (1/7, 1/13, 0)", "equivalent_wavevectors": 4, "frequency_cm-1": 28, "speed_km_per_s": 2.7, "lifetime_ps": 14, "percent_of_heat": 2.6}, {"branch": 2, "at": "q = (1/7, 1/13, 1/3)", "equivalent_wavevectors": 8, "frequency_cm-1": 34, "speed_km_per_s": 2.7, "lifetime_ps": 6.6, "percent_of_heat": 2.2}, {"branch": 3, "at": "q = (0, 0, 1/3)", "equivalent_wavevectors": 2, "frequency_cm-1": 29, "speed_km_per_s": 3.9, "lifetime_ps": 9.0, "percent_of_heat": 2.1}, {"branch": 5, "at": "q = (0, 1/13, 1/3)", "equivalent_wavevectors": 4, "frequency_cm-1": 44, "speed_km_per_s": 4.5, "lifetime_ps": 4.0, "percent_of_heat": 2.1}, {"branch": 5, "at": "q = (1/7, 0, 1/3)", "equivalent_wavevectors": 4, "frequency_cm-1": 47, "speed_km_per_s": 4.0, "lifetime_ps": 4.6, "percent_of_heat": 2.0}, {"branch": 1, "at": "q = (0, 1/13, 1/3)", "equivalent_wavevectors": 4, "frequency_cm-1": 26, "speed_km_per_s": 2.6, "lifetime_ps": 11, "percent_of_heat": 1.9}], "heat_capacity_weighted_anharmonic_linewidth_percent_of_frequency": 7.4, "cubic_forces_at_classical_thermal_displacements_percent_of_harmonic": 28, "four_phonon_percent_of_heat_carrying_phonons_scattering": 14, "tunnelling_percent_of_conductivity": 30}, "ground_state": {"method": "r²SCAN", "program": "our DFT code", "energy_above_hull_meV_per_atom": 0, "magnetic_order_without_4f_moments": "none"}, "notes_on_the_results": {"notes": ["The conductivity would be 12% higher without four-phonon scattering, and unchanged in the relaxation-time approximation.", "Our own correction for the longest sound waves, which phono3py's mesh samples poorly, gives 10% of the conductivity.", "The grains' walls are taken to scatter every phonon. The conductivity in grains includes 0.44 W/(m K) of tunnelling, which was calculated again with the walls' scattering added to the modes' widths. The values by axis within one grain include tunnelling.", "Tunnelling isn't calculated again for the mean values without four-phonon scattering and with one isotope of each element, but is held at 0.44 W/(m K).", "By the fitted force constants, the lowest optical mode at Γ is 38 cm⁻¹, moving the atoms mostly along b, with 70% of its kinetic energy on Pr and 30% on F (11% on F4); and the lowest mode of the waves that double the cell, at q = (0, 0, 1/2), is 24 cm⁻¹, moving the atoms mostly along b, with 59% of its kinetic energy on Pr, 29% on F and 12% on K. Under 40 cm⁻¹ the fit can be off by tens of cm⁻¹, and can hide a weak instability. A mode can be low because its atoms are heavy, so these shares needn't show which atom is held most loosely.", "At 600 K its phonons are strongly damped. Heat then also shifts their frequencies, which is left out, and can change the value by a third or more.", "A separate calculation of its harmonic spectrum, by frozen waves, found no imaginary mode at its own wavevectors.", "The remaining notes are on the crystal's structure and ground state.", "Learned potentials relaxed some other structures of this formula and put them higher, and DFT didn't calculate them, so one may still be lower."]}, "run_times": {"this_property": ["Drawing of randomly displaced supercells: 3 s on 4 vCPUs (AMD EPYC).", "Our DFT code, r²SCAN single point, 62 runs: from 9 s (72 atoms, 4 k-points) to 26 s (120 atoms, 4 k-points) on 16 vCPUs (AMD EPYC), summing to 15 min.", "Our DFT code, r²SCAN DFPT permittivity and Born charges with their ground state (24 atoms, 24 k-points): 2.1 min on 16 vCPUs (AMD EPYC).", "phono3py and FourPhonon, phonon Boltzmann transport with three-phonon scattering and randomly sampled four-phonon processes, after a fit of force constants to given forces (24 atoms, 273 three-phonon q-points): 5.0 min on 16 vCPUs (Intel Xeon).", "Together these used 6.0 vCPU-hours."]}}